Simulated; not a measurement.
{"formula": "CsPbAcSe3", "space_group": "P2_1/m", "property": "relaxed structure and formation energy", "method": {"name": "r²SCAN+rVV10", "program": "dft", "known_error": "On compounds with a large volume per atom in our tests, it missed measured formation enthalpies by 0.06 eV per atom and volumes by 1.7% on average."}, "notes": ["The values with spin–orbit coupling rest on a further run, with no atom moved. All the others leave it out. In our tests on four compounds of Pb, formation energies lay 0.12 eV per atom below measured enthalpies on average without the coupling, and 0.03 below with it.", "The hull is built from a list of measured and predicted phases of these elements, in the same method. Most of those were relaxed by a learned potential and then loosely by DFT, which in a few left the potential's cell as it was.", "Without spin–orbit coupling, which lowers free atoms of Tl, Pb, Bi and Po, the cohesive energy is too high.", "A label such as Se1 counts that element's sites, in the structure's order.", "The formation energy is relative to bcc Cs, fcc Pb, fcc Ac and trigonal Se.", "Our list of phases has no other structure of this formula, so none was compared.", "Actinium has no stable isotope, so this crystal is radioactive.", "Without spin–orbit coupling, the gap in r²SCAN+rVV10 of a compound of Pb, Bi or Po can be far wider than the real one, as it is in PbTe and Bi₂Te₃.", "With spin–orbit coupling a gap in r²SCAN+rVV10 is usually too narrow, so it needn't be nearer the real one than the gap without."], "values": {"formation_energy_eV_per_atom": -1.53, "energy_above_hull_meV_per_atom": 95, "cohesive_energy_eV_per_atom": 4.17, "band_gap_eV": 1.47, "gap_is_direct": true, "least_direct_gap_eV": 1.47, "density_g_per_cm3": 5.63, "volume_Å3_per_atom": 39.55, "magnetic_order": "none", "formation_energy_with_spin_orbit_eV_per_atom": -1.508, "band_gap_with_spin_orbit_eV": 1.29, "least_direct_gap_with_spin_orbit_eV": 1.29, "dimensions_of_bonding": 3, "is_polar": false, "nearest_neighbours_Å": {"Pb–Se": 2.74, "Ac–Se": 3.06, "Cs–Se": 3.61}, "neighbours": {"Cs": "7 Se at 3.61 to 4.19 Å and 1 Pb at 3.80 Å", "Pb": "3 Se (1 at 2.74 and 2 at 2.85 Å) and 2 Pb at 3.43 Å [PbSe₃, with angles of 100 and 103°]", "Ac": "6 Se at 3.06 to 3.16 Å [AcSe₆ octahedron, angles 85 to 102°]", "Se1": "1 Pb at 2.74 Å, 2 Ac at 3.14 Å and 2 Cs at 3.77 Å", "Se2": "3 Ac (1 at 3.06 and 2 at 3.08 Å) and 2 Cs at 3.61 Å", "Se3": "2 Pb at 2.85 Å (103° apart), 1 Ac at 3.16 Å and 3 Cs (1 at 3.73 and 2 at 4.19 Å)"}, "lowest_mixture_of_other_formulas": [{"formula": "CsAcSe2", "space_group": "R-3m", "share_of_atoms": 0.667, "formation_energy_eV_per_atom": -2.103, "structure_is_from": "Alexandria"}, {"formula": "PbSe", "space_group": "Fm-3m", "share_of_atoms": 0.333, "formation_energy_eV_per_atom": -0.669, "structure_is_from": "the Materials Project"}], "energy_above_that_mixture_meV_per_atom": 95}, "structure": {"cell": {"a": 9.271, "b": 4.459, "c": 11.99, "beta": 106.73}, "sites": [["Cs", "2e", 0.2451, 0.25, 0.2757], ["Pb", "2e", 0.1415, 0.25, 0.56], ["Ac", "2e", 0.6558, 0.25, 0.1511], ["Se", "2e", 0.0961, 0.25, 0.7763], ["Se", "2e", 0.583, 0.25, 0.8855], ["Se", "2e", 0.6599, 0.25, 0.4159]], "relaxed_in": "r²SCAN+rVV10", "before_relaxation": {"source": "a calculated one from the Alexandria database", "space_group": "P2_1/m", "cell": {"a": 9.371, "b": 4.515, "c": 12.391, "beta": 106.36}, "sites": [["Cs", "2e", 0.2425, 0.25, 0.2691], ["Pb", "2e", 0.1426, 0.25, 0.5727], ["Ac", "2e", 0.6547, 0.25, 0.1461], ["Se", "2e", 0.0998, 0.25, 0.7854], ["Se", "2e", 0.5803, 0.25, 0.8878], ["Se", "2e", 0.6603, 0.25, 0.4029]]}}, "notes_on_the_results": {"notes": ["DFT reaches this structure both by itself and after a learned potential has taken the relaxation's first steps. No distortion of lower symmetry was looked for, except any that an order of spins or orbitals brings, so the crystal may be unstable against one.", "Through its 3 Se, Pb shares edges with 2 Ac, and corners with 2 Pb (Pb–Se–Pb 103°). Through its 6 Se, Ac shares edges with 2 Pb and 4 Ac. That count leaves out Cs.", "No moments survive from a start with parallel spins.", "The band gap is direct, at Γ."]}, "run_times": {"relaxation_and_ground_state": ["The learned potential PET-MAD, first guess at the structure, which DFT may not use (12 atoms): 15 s on 4 vCPUs (AMD EPYC).", "r²SCAN+rVV10 single point, 3 runs (12 atoms, 18 k-points): from 40 s to 1.9 min (spin-polarised) on 4 vCPUs, summing to 4.3 min.", "r²SCAN+rVV10 relaxation, 3 runs (12 atoms): from 95 s (84 k-points, 2 steps) to 4.0 min (18 k-points, 14 steps) on 16 vCPUs (Intel Xeon), summing to 9.2 min.", "r²SCAN+rVV10 single point with band energies (12 atoms, 24 k-points, bands at 72 k-points): 30 s on 16 vCPUs (Intel Xeon).", "r²SCAN+rVV10 single point with band energies (12 atoms, 24 k-points, bands at 11 k-points): 33 s on 4 vCPUs (AMD EPYC).", "r²SCAN+rVV10+SOC single point with band energies, 2 runs (12 atoms, 18 k-points): 2.4 min (bands at 12 k-points) and 19 min (with a search for the band edges over many further k-points) on 16 vCPUs (Intel Xeon).", "Together these used 8.7 vCPU-hours."]}}